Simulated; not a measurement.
{"series": "Exchange of F in InF3 with a co-reactant, in the gas", "what_changes": "the co-reactant", "about": "These values are gathered from the members' own records, and the series may have further members that aren't given here. A pair of members is compared in the methods that have both. The methods disagree on it if two put it in opposite orders, each by more than any stated margin, and it's otherwise too close to tell if one is within that margin. Signs are counted likewise. A percentage is null where the mean size is within the margin. Agreement between methods doesn't show that they're right.", "quantities": [{"quantity": "the reaction's enthalpy at 298 K, in kJ/mol", "methods_and_checks": ["Single points, in Gaussian bases, on PBE0-D3(BJ) structures, with shared vibrational and spin–orbit terms. CCSD(T) is in a triple-zeta basis, with MP2's correction to quadruple zeta. A member may never have been made. The check that follows covers only the members that are marked as within it. On 30 measured exchange enthalpies (nearly all the mean, per ligand, of replacing all of a centre's halides, methyls or hydrides with HF or water), ωB97M-V is off by a mean of 5 kJ/mol (11%), and passes the marks that were set beforehand."], "members": [{"member": "NH3, which leaves NH2 on the centre and gives H–F", "ωB97M-V": 25.0, "PBE0-D3(BJ)": 21.3, "r²SCAN-D4": 30.1, "ωB97M(2)": 24.3, "CCSD(T)": 16.7}, {"member": "H2O, which leaves OH on the centre and gives H–F", "ωB97M-V": 20.6, "PBE0-D3(BJ)": 18.5, "r²SCAN-D4": 21.7, "ωB97M(2)": 18.4, "CCSD(T)": 14.4}, {"member": "H2S, which leaves SH on the centre and gives H–F", "ωB97M-V": -47.6, "PBE0-D3(BJ)": -55.7, "r²SCAN-D4": -45.4, "ωB97M(2)": -47.7, "CCSD(T)": -53.2}], "agreement": {"margin": 4.0, "all methods": {"on_each_member's_sign": {"agree": 3, "disagree": 0}, "on_each_pair's_order": {"agree": 2, "disagree": 0, "too_close_to_tell": 1}}, "PBE0-D3(BJ) against ωB97M-V": {"on_each_member's_sign": {"agree": 3, "disagree": 0}, "on_each_pair's_order": {"agree": 2, "disagree": 0, "too_close_to_tell": 1}, "mean_difference": -4.63, "mean_absolute_difference_as_percent_of_the_mean_size": 14.9, "mean_absolute_difference_in_changes_between_members_as_percent_of_their_mean_size": 8.3}, "r²SCAN-D4 against ωB97M-V": {"on_each_member's_sign": {"agree": 3, "disagree": 0}, "on_each_pair's_order": {"agree": 3, "disagree": 0}, "mean_difference": 2.8, "mean_absolute_difference_as_percent_of_the_mean_size": 9.0, "mean_absolute_difference_in_changes_between_members_as_percent_of_their_mean_size": 5.5}, "ωB97M(2) against ωB97M-V": {"on_each_member's_sign": {"agree": 3, "disagree": 0}, "on_each_pair's_order": {"agree": 3, "disagree": 0}, "mean_difference": -1.0, "mean_absolute_difference_as_percent_of_the_mean_size": 3.2, "mean_absolute_difference_in_changes_between_members_as_percent_of_their_mean_size": 2.9}, "CCSD(T) against ωB97M-V": {"on_each_member's_sign": {"agree": 3, "disagree": 0}, "on_each_pair's_order": {"agree": 2, "disagree": 0, "too_close_to_tell": 1}, "mean_difference": -6.7, "mean_absolute_difference_as_percent_of_the_mean_size": 21.6, "mean_absolute_difference_in_changes_between_members_as_percent_of_their_mean_size": 3.7}}}]}